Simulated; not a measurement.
{"formula": "Ti6AlSb", "space_group": "Amm2", "property": "plasma frequency and Fermi velocity", "method": {"name": "r²SCAN", "program": "The DFT code and BoltzTraP2 26.3.1", "known_error": "In our tests on 28 metals, its plasma frequencies missed the measured ones by 13% in the median and were mostly too high, most of all in the magnets Fe and FeSn, at 1.7 and 2.6 times the measured."}, "notes": ["BoltzTraP2 interpolated the bands from 336 irreducible k-points. The sums over the Fermi surface are at 300 K, without spin–orbit coupling. The plasma frequency is Drude's, unscreened. All electrons are taken to have one mean free path λ, which isn't calculated. Correlations that make electrons heavier are left out.", "These are the figures of the magnetic order that is given, and can change much with that order.", "The remaining notes are on the crystal's structure and ground state.", "r²SCAN can give a metal moments that are too large, or that the real one lacks, and can choose the wrong order."], "values": {"plasma_frequency_eV": 1.45, "rms_fermi_velocity_1e5_m_per_s": 1.72, "resistivity_times_mean_free_path_1e-16_ohm_m2": 43.6, "lowest_plasma_frequency_eV": 1.14, "highest_plasma_frequency_eV": 1.61, "resistivity_times_mean_free_path_along_best_axis_1e-16_ohm_m2": 37.4, "resistivity_times_mean_free_path_along_worst_axis_1e-16_ohm_m2": 65.1}, "structure": {"cell": {"a": 4.663, "b": 6.086, "c": 9.743}, "sites": [["Ti", "2a", 0, 0, 0], ["Ti", "2b", 0.5, 0, 0.2835], ["Ti", "4d", 0, 0.2586, 0.2339], ["Ti", "4e", 0.5, 0.2334, 0.5468], ["Al", "2a", 0, 0, 0.4729], ["Sb", "2b", 0.5, 0, 0.808]], "relaxed_in": "r²SCAN", "starting_structure": "a calculated one from the Alexandria database"}, "ground_state": {"method": "r²SCAN", "program": "dft", "energy_above_hull_meV_per_atom": 15, "magnetic_order": "antiferromagnetic"}, "notes_on_the_results": {"notes": ["The plasma frequency is 1.61 eV along a, 1.55 along b and 1.14 along c, with a root mean square of 1.45. On their own k-mesh, these sums have 0.47 states per eV and atom at the Fermi level.", "The resistivity times λ is 37.4 × 10⁻¹⁶ Ω m² along b, 37.5 along a and 65.1 along c, with a harmonic mean of 43.6."]}, "run_times": {"this_property": ["r²SCAN single point with band energies, 5 runs (16 atoms, 336 k-points, spin-polarised): from 40 s (bands at 60 k-points) to 96 s (bands at 320 k-points) on 16 vCPUs (AMD EPYC), summing to 6.3 min.", "BoltzTraP2, band interpolation and Boltzmann transport, 3 runs (16 atoms, 24 bands): from 5 s (60 irreducible k-points) to 6 s (336 irreducible k-points) on 4 vCPUs (Intel Xeon), summing to 17 s.", "Together these used 1.7 vCPU-hours."]}}